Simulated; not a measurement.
{"formula": "BaNbO3", "space_group": "Pm-3m", "property": "barrier to an atom's migration", "of": {"atom": "O", "mechanism": "interstitial", "path": "the easiest"}, "method": {"name": "r²SCAN in a supercell, on paths from nudged elastic bands in the learned potential PET-MAD", "program": "The DFT code, with UPET 0.3.1 and ASE 3.30 for the paths"}, "notes": ["The barrier is the least energy, above the lowest form of one isolated interstitial, at which the hops that were found join into an endless path. The energy to make the interstitial, its binding to other defects, and zero-point motion are left out.", "The supercell has 80 atoms and repeats every 11.6 Å, with the crystal's lattice held. The interstitial is neutral, since the crystal is a metal.", "The potential's own values, the hops' lengths and the size corrections come from structures that the learned potential PET-MAD relaxed and DFT didn't. The potential was trained on r²SCAN.", "Each energy has its own size correction, for the strain between the defect and its periodic copies, which the potential finds in a cell of 320 atoms.", "Fixed settings of the search for hops, unless a run says otherwise: BFGS relaxes the defect's forms to 0.015 eV/Å or for 150 steps, whichever comes first. A band starts with 5 to 9 images between its ends, and has springs of 1 eV/Å² and the improved tangent. FIRE moves it to 0.3 eV/Å or for 25 steps, and then, with its top image climbing and looser limits for the others, to 0.04 eV/Å or for 80 steps. A band that passes a resting place is split there. A top image that hasn't settled is then moved on its own, by BFGS. A hop is given up if its ends relax to other places, if over 0.12 eV/Å is left on its top image, or if an atom jumps over 2.2 Å between images. In a larger cell BFGS relaxes each form and saddle to 0.01 eV/Å or for 110 steps, with a saddle kept from moving along its band. Any band still running 120 minutes into the search is stopped, and so is any relaxation at 180 minutes.", "Fixed settings of DFT's correction of a hop: it takes up to 10 quasi-Newton steps, which start from the potential's force constants and move no atom over 0.2 Å. They end once the next is predicted to change the energy by under 0.02 eV, or 0.06 after the last that is allowed, and that change is added. A saddle whose first forces reach 0.15 eV/Å (rms) is also tested by a step off it."], "caution": "Some of these results are doubtful; see the notes after them.", "structure": {"cell": {"a": 4.1}, "sites": [["Ba", "1a", 0, 0, 0], ["Nb", "1b", 0.5, 0.5, 0.5], ["O", "3c", 0, 0.5, 0.5]], "relaxed_in": "r²SCAN", "starting_structure": "a calculated one from the Materials Project"}, "values": {"barrier_eV": 0.6, "path_crosses_the_crystal": "in the ab plane", "hops_calculated_in_DFT": [{"between": "two like forms of the interstitial", "atoms_move_by_Å": [1.37, 1.08, 1.08], "saddle_above_the_lowest_form_eV": 0.6}], "neighbours_of_the_atom_that_moves_farthest": {"at_the_limiting_saddle": "1 Nb at 1.89 Å and 2 Ba at 2.38 Å", "nearest_other_atom_there": "O at 2.30 Å", "nearest_Nb_there_had_they_not_moved": "2.14 Å"}, "size_correction_in_the_barrier_eV": -0.11, "by_the_learned_potential_alone": {"barrier_eV": 0.63, "energies_along_the_limiting_hop_without_size_correction_eV": [0.02, 0.22, 0.6, 0.74, 0.63, 0.25, 0.02], "limiting_hop_bows_by_Å": 0.2}}, "ground_state": {"method": "r²SCAN", "program": "dft", "energy_above_hull_meV_per_atom": 0, "magnetic_order": "none"}, "notes_on_the_results": {"notes": ["As the potential relaxes it, without DFT, the interstitial is a pair of O atoms 2.16 Å apart, in place of one on a site of O.", "For the interstitial, DFT's energy is that of a structure which the potential relaxed and DFT didn't, since DFT's forces on it were already small.", "On the potential's interstitial and saddle, r²SCAN found forces of 0.08 eV/Å (rms). Relaxing the saddle in r²SCAN moved atoms by up to 0.08 Å. That took 1 step for the saddle.", "Joining hops into one network in all three directions takes 1.33 eV, by a calculation that rests partly on structures which only the potential PET-OMat relaxed.", "In the supercell the potential has 0.74 eV for the saddle that limits its own easiest path, and on the same structures, with no atom moved, a second potential, PET-OMat, has 0.86 eV.", "The search follows a limited number of forms and hops, and can miss a lower path. Of 4 candidate hops, 2 were followed to a saddle."]}, "run_times": {"this_property": ["The learned potential PET-MAD, relaxations and nudged elastic bands for an interstitial's hops (81 atoms, at least 2 paths, minima and saddles relaxed again with 321 atoms): 6.5 min on 16 vCPUs (Intel Xeon).", "The learned potential PET-MAD, finite-difference Hessian to precondition DFT's steps, 2 runs (81 atoms): 1.9 min each on 4 vCPUs (AMD EPYC).", "r²SCAN single point, 3 runs (81 atoms, 4×4×4 k-mesh): 73 s to 1.9 min each on 16 vCPUs (AMD EPYC), summing to 4.9 min.", "Together these used 3.3 vCPU-hours."]}}